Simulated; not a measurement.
{"formula": "Be3(PO4)2", "space_group": "C2/c", "property": "relaxed structure and formation energy", "method": {"name": "r²SCAN", "program": "dft", "known_error": "On oxides and halides in our tests, it missed measured formation enthalpies by 0.07 eV per atom and volumes by 1% on average. Its competing phases and elements may have used any of our builds. Put on one zero, their energies agreed within 0.13 meV per atom in nine of ten, but about one magnetic run in fifty ended in another state."}, "notes": ["A learned potential took the relaxation's first steps, and DFT finished it. No distortion of lower symmetry was looked for, except any that an order of spins or orbitals brings, so the crystal may be unstable against one.", "The hull is built from a list of measured and predicted phases of these elements, in the same method. Most of those were relaxed by a learned potential and then loosely by DFT, which in a few left the potential's cell as it was.", "A label such as Be1 counts that element's sites, in the structure's order.", "The formation energy is relative to hcp Be, black P (measured enthalpies usually start from red P or else from white P, which lies higher) and O₂ molecules.", "The gap in r²SCAN is typically 20 to 30% too narrow, by our tests."], "structure": {"cell": {"a": 7.579, "b": 5.056, "c": 13.548, "beta": 104.61}, "sites": [["Be", "4e", 0, 0.06, 0.25], ["Be", "8f", 0.0344, 0.3281, 0.0623], ["P", "8f", 0.2098, 0.144, 0.6281], ["O", "8f", 0.0859, 0.2652, 0.3515], ["O", "8f", 0.0963, 0.3612, 0.5578], ["O", "8f", 0.1559, 0.1224, 0.7277], ["O", "8f", 0.1833, 0.1117, 0.069]], "relaxed_in": "r²SCAN", "before_relaxation": {"source": "a guess, made by putting other elements into another crystal's structure, and relaxing or resizing it with learned potentials", "space_group": "C2/c", "cell": {"a": 7.549, "b": 5.049, "c": 13.613, "beta": 104.79}, "sites": [["Be", "4e", 0, 0.0604, 0.25], ["Be", "8f", 0.0346, 0.3289, 0.0623], ["P", "8f", 0.2098, 0.1436, 0.6281], ["O", "8f", 0.0851, 0.2649, 0.3515], ["O", "8f", 0.0953, 0.3603, 0.5575], ["O", "8f", 0.1555, 0.1228, 0.7271], ["O", "8f", 0.1846, 0.1129, 0.0696]]}}, "values": {"formation_energy_eV_per_atom": -2.707, "energy_above_hull_meV_per_atom": 0, "cohesive_energy_eV_per_atom": 5.85, "band_gap_eV": 7.39, "gap_is_direct": false, "least_direct_gap_eV": 7.51, "density_g_per_cm3": 2.87, "volume_Å3_per_atom": 9.66, "magnetic_order": "none", "dimensions_of_bonding": 3, "is_polar": false, "nearest_neighbours_Å": {"P–O": 1.51, "Be–O": 1.56}, "neighbours": {"Be1 and Be2": "4 O at 1.56 to 1.71 Å [BeO₄ tetrahedron, angles 88 to 118°]", "P": "4 O (2 at 1.51, 1 at 1.56 and 1 at 1.57 Å)", "O1 and O2": "1 P at 1.56 to 1.57 Å and 2 Be at 1.64 to 1.71 Å", "O3 and O4": "1 P at 1.51 Å and 1 Be at 1.56 to 1.59 Å"}, "shortest_distances_of_other_pairs_Å": {"Be–Be": 2.39}, "lowest_mixture_of_other_formulas": [{"formula": "BeP2O6", "space_group": "P2_1/c", "share_of_atoms": 0.692, "formation_energy_eV_per_atom": -2.503, "structure_is_from": "the Materials Project"}, {"formula": "BeO", "space_group": "P6_3mc", "share_of_atoms": 0.308, "formation_energy_eV_per_atom": -2.978, "structure_is_from": "the Materials Project"}], "energy_above_that_mixture_meV_per_atom": -57}, "notes_on_the_results": {"notes": ["Through its 4 O, Be1 shares corners with 2 Be (Be–O–Be 121°) and 4 P. Through its 4 O, Be2 shares an edge with 1 Be, and corners with 1 Be (Be–O–Be 121°) and 4 P. Through its 4 O, P shares corners with 6 Be.", "Learned potentials relaxed some other structures of this formula and put them higher, and DFT didn't calculate them. The nearest is in space group P2_1/c, and is estimated to lie about 85 meV per atom higher.", "The relaxed crystal is itself among the listed phases, one built by analogy with a form of Zn₃P₂O₈.", "No moments survive from a start with parallel spins.", "The band gap is indirect, from a point near k = (1, 0.16, 0) to Γ. The least direct gap lies at Γ. Here k is in the reciprocal axes of the conventional cell."]}, "run_times": {"relaxation_and_ground_state": ["The learned potential PET-MAD, first guess at the structure, which DFT may not use (26 atoms): 12 s on 4 vCPUs (AMD EPYC).", "r²SCAN single point (26 atoms, 36 k-points, spin-polarised): 26 s on 4 vCPUs (Intel Xeon).", "r²SCAN single point (26 atoms, 160 k-points): 4 s on 16 vCPUs (AMD EPYC).", "r²SCAN relaxation (26 atoms, 36 k-points, 5 steps): 10 s on 16 vCPUs (Intel Xeon).", "r²SCAN single point with band energies, 2 runs (26 atoms, 36 k-points): 5 s (bands at 32 k-points) and 16 s (bands at 101 k-points) on 16 vCPUs.", "Together these used 12 vCPU-minutes."]}}